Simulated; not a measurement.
{"formula": "TiCoPtZn", "space_group": "F-43m", "property": "surface energy and work function", "of": {"face": "(1 0 0)", "termination": "half a plane of TiZn, with CoPt at 1.51 Å beneath it as cut"}, "method": {"name": "r²SCAN on a slab", "program": "dft", "known_error": "In our r²SCAN tests on four faces of Fe and Ni, work functions were 0.25 to 1.0 eV too low, and Fe's mean surface energy matched measurement; other magnets' are untested."}, "notes": ["The slab was started in the crystal's magnetic order, and no other was tried at the face.", "The surface stress is rough: in our test on one face of a metal, it went from 0.8 to 1.9 N/m with the mesh and the thickness.", "The moments are sizes, for each element's outermost atoms, however deep those lie. Each is within a sphere whose radius is about 0.4 of its atom's shortest bond, so a change in that bond at the face changes the value by that alone.", "The cut leaves half of one plane on each side, and a face that ends in a whole plane can have very different values.", "The cut breaks 22.0 Ti–Zn (3.02 Å), 11.0 Co–Pt (3.02 Å), 11.0 Co–Zn (2.61 Å), 11.0 Pt–Zn (2.61 Å), 11.0 Ti–Co (2.61 Å) and 11.0 Ti–Pt (2.61 Å) bonds per nm², for the two new faces together.", "The slab is bare and stoichiometric. A learned potential (PET-OMat) chose its cut and starting positions, from which r²SCAN relaxed it. A reconstruction may have been missed, and no other thickness was tried.", "The values leave out spin–orbit coupling.", "The remaining notes are on the crystal's structure and ground state.", "r²SCAN can give a metal moments that are too large, or that the real one lacks, and can choose the wrong order."], "caution": "The crystal's structure or ground state is in some doubt; see the notes after the results.", "values": {"surface_energy_J_per_m2": 2.6, "work_function_eV": 3.6, "tensile_surface_stress_averaged_over_directions_N_per_m": 3.3, "outer_atoms_move_out_from_slab_middle_A": {"Ti": -0.23, "Zn": -0.15}, "moment_within_spheres_of_topmost_atoms_μB": {"Co": 1.76}, "their_moment_within_spheres_in_the_crystal_μB": {"Co": 1.59}}, "structure": {"cell": {"a": 6.035}, "sites": [["Ti", "4a", 0, 0, 0], ["Co", "4c", 0.25, 0.25, 0.25], ["Pt", "4d", 0.75, 0.75, 0.75], ["Zn", "4b", 0.5, 0.5, 0.5]], "relaxed_in": "r²SCAN", "starting_structure": "a calculated one from the Alexandria database", "slab": {"atoms": 32, "thickness_A": 12.1, "surface_cell": {"a": 6.04, "b": 6.04, "gamma": 90.0}}}, "ground_state": {"method": "r²SCAN", "program": "dft", "energy_above_hull_meV_per_atom": 0, "magnetic_order": "antiferromagnetic"}, "notes_on_the_results": {"notes": ["Another cut of this face gives 2.49 J/m², as the mean of its two sides.", "Another cut of this face gives 2.51 J/m².", "The remaining notes are on the crystal's structure and ground state.", "The crystal's relaxation moved far from the starting structure.", "The crystal's relaxation began in space group I-4m2 with 4 atoms in the primitive cell, and ended within 0.03 Å of the higher symmetry of space group F-43m."]}, "run_times": {"this_property": ["The learned potential PET-OMat, first guess at the structure, which DFT may not use (8 atoms): 16 s on 4 vCPUs (Intel Xeon).", "The learned potential PET-OMat, screening and relaxations of candidate slabs, 3 runs (at most 96 atoms): from 22 s (1 face) to 99 s (8 faces) on 16 vCPUs (AMD EPYC), summing to 3.0 min.", "r²SCAN relaxation in a fixed cell, 6 runs (spin-polarised, cell with vacuum): from 75 s (16 atoms, 81 k-points, 5 steps) to 3.8 min (24 atoms, 45 k-points, 5 steps) on 16 vCPUs (Intel Xeon), summing to 14 min.", "r²SCAN single point, 10 runs (spin-polarised): from 41 s (8 atoms, 1,859 k-points) to 5.3 min (24 atoms, 104 k-points, cell with vacuum) on 16 vCPUs (Intel Xeon), summing to 24 min.", "Together these used 11 vCPU-hours.", "These runs were for 6 cuts of its faces together."]}}